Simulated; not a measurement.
{"film": "amorphous In–Ga–Zn oxide (In:Ga:Zn = 2:1:2)", "defect": "one added H", "method": "Plane-wave PAW DFT in VASP 6.6.1, with the potentials In_d, Ga_d_GW, Zn, O and H, at 450 eV, in a periodic amorphous cell of about 72 metal atoms, made self-consistent at the one k-point (¼, ¼, ¼). Each run begins with a rough one in PBEsol, which in a charged cell gives a BRMIX warning, as it starts from neutral atoms. Every run is a single point at a structure that r²SCAN relaxed in our DFT code, in a cell that a learned potential had quenched. A defect's structure is a minimum from a search about one site. It needn't be the lowest there, nor its charge the stable one. The cell has one defect for about 100 O, and a uniform background cancels any charge. Its O are matched to the perfect film's by the least movement, which also names any vacant site, and a distance from the defect is from the nearest of that site and its H. The O K edge is the absorption of X-rays by one O's 1s electron, in the dipole approximation, as the mean of three polarisations. The cell is made self-consistent, without spin, with a whole 1s electron or half of one taken from that O and from the cell, in the meta-GGA r²SCAN or LAK. With that density held, the empty levels are found at four special k-points. A line's energy is its level, plus the cost in total energy of the whole hole in the same functional, plus one constant for each method, which puts crystalline ZnO's highest peak at 537.6 eV, the median of seven published spectra, which span 1.1 eV. Lines are Gaussians, 1 eV wide at half height, and there are no vibrations or excitations of a second electron. Everything is for 528 to 548 eV. The edge is where the cross-section first reaches 0.25 Mb, the mean energy is weighted by it, and a peak is a maximum that stands out by 3% of the highest. An initial-state shift is the depth of r²SCAN's 1s level with no hole, less the mean in the perfect cell. For that, the levels of the half of the atoms that lie furthest from the defect are aligned with the perfect cell's. The O is the hydroxyl's, or at a vacancy the one within 4 Å whose level the vacancy changes most, up or down. It's compared with the O at the same site of the perfect film. A film's spectrum would be the mean over all its O. The initial-state shifts aren't corrected for the charged defect's periodic images or background. In, Ga and Zn count as bonded to O within 2.65, 2.35 and 2.5 Å, and to H within 2.45, 2.2 and 2.25, and H to O within 1.3.", "film's_making": "The film is modelled by 7 cubic, periodic and stoichiometric cells of 161 atoms, with no surface and no hydrogen of their own. A learned potential cooled each from a melt, at 10 K/ps from 1,900 to 700 K, at no pressure. 1 more of this film's cells was dropped for beginning to crystallise. r²SCAN relaxed the cells to zero pressure, though a cube keeps a shear stress of about 1 GPa, and aged them: it put a vacancy (neutral, and +2) or a proton at each O, or a hydride beside each metal atom, relaxed, undid that and relaxed again, and kept any form that was over 0.04 eV lower with no O–O or metal–metal bond. A wider search can still find lower ones. A sputtered or ALD film isn't made so, and its structure may differ.", "known_errors": "At three sites in r²SCAN with a whole hole, a 3×3×3 mesh in place of the four k-points changed the cross-section by 1% on average, and moved the edge and peaks by at most 0.1 eV, though a faint peak can come or go. No larger cell was tried, and no second code has repeated a spectrum.", "lab_check": "Six measured peaks of crystalline β-Ga₂O₃, In₂O₃ and Mg(OH)₂ were compared with our nearest ones. On the scale that we had fixed beforehand, from the highest peaks of ZnO and MgO, r²SCAN's with a whole hole were 1.0 eV off on average, or 30% of the peaks' spacing, which misses our bar of 15%. That matched different peaks of MgO, so after seeing the spectra we set the scale here on ZnO alone. On it the miss is 0.5 eV (15%) with a whole hole in either functional, which is no fresh test. Half a hole does as well on the oxides, but gives no separate first peak in the hydroxide. The heights weren't checked, and we found no measured spectrum of a film like these or of a defect.", "series": "O K edges: added H atoms in amorphous In–Ga–Zn oxide (In:Ga:Zn = 2:1:2)", "cell": {"name": "cell 7, site 105", "atoms_with_no_defect": "In28 Ga14 Zn28 O91", "side_Å": 12.69, "film's_density_g/cm³": 6.03}, "charge": "+1", "hydrogen_is": "a hydroxyl", "atoms_within_4_Å_of_the_defect_or_described_below,_by_their_numbers_in_this_cell,_xyz_in_Å": "H 161: 0.00 0.00 0.00; O 128: 0.94 -0.21 0.18; O 96: -1.34 0.78 -1.24; Zn 59: 1.74 1.52 0.65; Zn 42: 1.24 -2.14 0.30; Zn 54: 1.75 0.31 -1.79; In 23: -1.40 -1.23 -1.87; O 154: -0.51 -2.58 -0.43; O 82: 1.28 2.26 -1.07; O 102: 0.47 -0.81 -2.77; In 7: -0.74 2.84 -0.79; Ga 38: -0.78 1.35 2.71; O 135: -2.11 0.13 2.36; O 144: -1.55 2.54 1.21; O 81: 0.98 1.97 2.36; O 105: 2.35 -2.44 -1.31; Zn 60: -3.08 1.46 -1.61; Zn 50: -3.23 1.35 1.44; O 76: 3.57 1.56 0.68; O 153: 0.15 0.13 3.98", "about_this_form": ["The film doesn't go back once this defect is undone, so its changes include a lasting rearrangement."], "O": "atom 128", "is": "a hydroxyl's O", "neighbours_(and_how_many_O_each_metal_has)": "Zn at 1.96 Å (4 O), Zn at 1.96 Å (4 O), Zn at 2.19 Å (5 O); H at 0.978 Å", "from_the_defect_Å": 0.98, "in_the_perfect_film": "Ga at 1.90 Å (4 O), Zn at 1.96 Å (4 O), Zn at 2.02 Å (4 O), In at 2.42 Å (5 O)", "moved_from_there_Å": 0.75, "initial-state_shift_in_r²SCAN_eV": 0.65, "of_which_the_change_from_the_perfect_film_eV": 0.26, "absorption_in_the_perfect_film": {"cross-section_in_Mb_at_every_0.5_eV_from_528_eV": {"r²SCAN, whole hole": "0.00 0.00 0.00 0.00 0.00 0.00 0.02 0.06 0.19 0.47 0.77 0.94 0.98 0.99 0.88 0.78 0.75 0.72 0.79 0.95 1.00 0.79 0.60 0.52 0.48 0.46 0.46 0.45 0.40 0.35 0.33 0.33 0.34 0.37 0.38 0.36 0.33 0.33 0.39 0.43 0.40", "r²SCAN, half a hole": "0.00 0.00 0.00 0.00 0.00 0.01 0.04 0.11 0.27 0.49 0.73 0.83 0.88 0.95 0.91 0.91 0.87 0.81 0.86 1.13 1.29 1.05 0.83 0.71 0.63 0.62 0.62 0.54 0.49 0.45 0.41 0.42 0.43 0.44 0.43 0.39 0.38 0.42 0.46 0.46 0.43", "LAK, whole hole": "0.00 0.00 0.00 0.00 0.00 0.01 0.03 0.09 0.26 0.57 0.79 0.90 0.96 0.97 0.82 0.71 0.67 0.68 0.78 0.94 0.96 0.75 0.57 0.50 0.46 0.44 0.44 0.44 0.39 0.35 0.33 0.32 0.33 0.36 0.37 0.35 0.32 0.34 0.40 0.44 0.40"}, "peaks_in_eV_(and_Mb)": {"r²SCAN, whole hole": "534.3 (1.00), 537.8 (1.02), 545.0 (0.38)", "r²SCAN, half a hole": "534.5 (0.95), 537.9 (1.29)", "LAK, whole hole": "534.3 (0.98), 537.8 (0.99), 544.9 (0.37), 547.5 (0.44)"}, "edge_eV": {"r²SCAN, whole hole": 532.13, "r²SCAN, half a hole": 531.95, "LAK, whole hole": 531.98}, "mean_energy_eV": {"r²SCAN, whole hole": 538.56, "r²SCAN, half a hole": 538.79, "LAK, whole hole": 538.52}}, "absorption_with_the_defect": {"cross-section_in_Mb_at_every_0.5_eV_from_528_eV": {"r²SCAN, whole hole": "0.00 0.00 0.00 0.00 0.00 0.00 0.00 0.00 0.01 0.02 0.06 0.15 0.27 0.40 0.53 0.77 1.19 1.38 1.25 1.30 1.39 1.21 1.06 1.01 0.86 0.68 0.57 0.49 0.43 0.41 0.40 0.41 0.40 0.42 0.47 0.48 0.44 0.38 0.31 0.29 0.32", "r²SCAN, half a hole": "0.00 0.00 0.00 0.00 0.00 0.00 0.00 0.00 0.02 0.04 0.09 0.15 0.20 0.24 0.30 0.47 0.78 0.89 0.88 1.12 1.28 1.20 1.25 1.45 1.45 1.21 0.94 0.76 0.63 0.55 0.54 0.54 0.55 0.61 0.64 0.61 0.54 0.44 0.37 0.37 0.41", "LAK, whole hole": "0.00 0.00 0.00 0.00 0.00 0.00 0.00 0.00 0.01 0.02 0.07 0.17 0.31 0.44 0.56 0.80 1.20 1.37 1.22 1.23 1.29 1.15 1.02 0.96 0.84 0.66 0.55 0.47 0.42 0.41 0.41 0.41 0.39 0.41 0.47 0.50 0.46 0.38 0.31 0.29 0.32"}, "peaks_in_eV_(and_Mb)": {"r²SCAN, whole hole": "536.4 (1.38), 537.9 (1.39), 545.3 (0.48)", "r²SCAN, half a hole": "538.0 (1.28), 539.7 (1.49), 545.0 (0.64)", "LAK, whole hole": "536.4 (1.37), 537.9 (1.29), 545.4 (0.50)"}, "edge_eV": {"r²SCAN, whole hole": 533.91, "r²SCAN, half a hole": 534.62, "LAK, whole hole": 533.77}, "mean_energy_eV": {"r²SCAN, whole hole": 539.55, "r²SCAN, half a hole": 540.34, "LAK, whole hole": 539.52}}, "change_from_the_perfect_film_eV": {"edge": {"r²SCAN, whole hole": 1.78, "r²SCAN, half a hole": 2.67, "LAK, whole hole": 1.8}, "mean energy": {"r²SCAN, whole hole": 1.0, "r²SCAN, half a hole": 1.55, "LAK, whole hole": 1.0}}, "run_times": ["r²SCAN ground state, with core levels and field gradients, in VASP, 2 runs (161 to 162 atoms): 686 to 718 s each on 16 vCPUs (AMD EPYC).", "r²SCAN single point with a core hole, and its absorption at that density, in VASP, 2 runs (161 to 162 atoms): 1,356 to 1,596 s each on 16 vCPUs (AMD EPYC, Intel Xeon).", "r²SCAN single point with half a core hole, and its absorption at that density, in VASP, 2 runs (161 to 162 atoms): 1,265 to 1,440 s each on 16 vCPUs (Intel Xeon).", "LAK single point with a core hole, and its absorption at that density, in VASP, 2 runs (161 to 162 atoms): 1,675 to 2,919 s each on 16 vCPUs (AMD EPYC).", "LAK ground state, with core levels and field gradients, in VASP, 2 runs (161 to 162 atoms): 616 to 910 s each on 16 vCPUs (Intel Xeon)."]}